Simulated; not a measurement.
{"formula": "Rb2AgPSe4", "space_group": "P-1", "property": "electric field gradients and quadrupole couplings", "method": {"name": "r²SCAN+rVV10", "program": "dft", "known_error": "In our tests on 74 crystals, 83 quadrupole couplings of various elements lay typically 10% from the measured ones, and within 25% four times in five, though small ones can be far off."}, "notes": ["The gradients are for atoms at rest. Vzz is the tensor's principal value of largest size. A coupling is the size of eQVzz/h, for the isotope's tabulated quadrupole moment Q (Stone, IAEA, INDC(NDS)-0833, 2021). A site's number counts its element's sites in the structure's order.", "The remaining notes are on the crystal's structure and ground state.", "r²SCAN+rVV10 puts Cu's and Ag's filled d levels too high, so such a compound's gap is typically 0.6 to 1.1 eV too narrow, and can close."], "structure": {"cell": {"a": 6.899, "b": 7.135, "c": 11.286, "alpha": 94.96, "beta": 107.94, "gamma": 111.48}, "sites": [["Rb", "2i", 0.0597, 0.0152, 0.3074], ["Rb", "2i", 0.3561, 0.731, 0.1049], ["Ag", "2i", 0.2894, 0.583, 0.416], ["P", "2i", 0.367, 0.6513, 0.7341], ["Se", "2i", 0.0661, 0.574, 0.7878], ["Se", "2i", 0.3343, 0.362, 0.6208], ["Se", "2i", 0.3294, 0.2194, 0.0924], ["Se", "2i", 0.3785, 0.8806, 0.6126]], "relaxed_in": "r²SCAN+rVV10", "starting_structure": "a guess, made by putting other elements into another crystal's structure, and relaxing or resizing it with learned potentials"}, "values": {"sites": {"Rb1": {"Vzz_1e21_V_per_m2": 4.25, "asymmetry": 0.56, "Vzz_axis": "towards a neighbouring Se", "isotope": "87Rb", "quadrupole_coupling_size_MHz": 13.7, "highest_NQR_line_MHz": 7.21}, "Rb2": {"Vzz_1e21_V_per_m2": 4.56, "asymmetry": 0.4, "Vzz_axis": "at 76° to its shortest bond (to Se)", "isotope": "87Rb", "quadrupole_coupling_size_MHz": 14.7, "highest_NQR_line_MHz": 7.55}, "Ag": {"Vzz_1e21_V_per_m2": 8.47, "asymmetry": 0.48}, "P": {"Vzz_1e21_V_per_m2": -0.88, "asymmetry": 0.66}, "Se1": {"Vzz_1e21_V_per_m2": 43.8, "asymmetry": 0.3}, "Se2": {"Vzz_1e21_V_per_m2": 43.3, "asymmetry": 0.16}, "Se3": {"Vzz_1e21_V_per_m2": 49.0, "asymmetry": 0.03}, "Se4": {"Vzz_1e21_V_per_m2": 45.7, "asymmetry": 0.33}}}, "ground_state": {"method": "r²SCAN+rVV10", "program": "dft", "energy_above_hull_meV_per_atom": 2, "magnetic_order": "none"}, "run_times": {"this_property": ["r²SCAN+rVV10 single point with electric field gradients (16 atoms, 90 k-points): 26 s on 16 vCPUs (Intel Xeon)."]}}